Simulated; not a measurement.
{"formula": "ZnTiN2", "space_group": "I-42d", "property": "infrared spectrum", "method": {"name": "r²SCAN, from the harmonic vibrations at Γ and the Born charges", "program": "dft", "known_error": "In our tests of r²SCAN on 200 measured infrared and Raman lines of 41 crystals, half of the frequencies were within 1.6% and nine in ten within 7%, soft ones worst, but no intensity was compared with a measurement."}, "notes": ["By symmetry, the optical modes are A1 + 3B1, seen in Raman spectra alone; 3B2 + 6E, seen in both Raman and infrared spectra; and 2A2, seen in neither.", "The lines are at their harmonic, transverse frequencies. Stability away from Γ wasn't calculated. Only some are described one by one, mostly the strongest. Intensities are areas, averaged over directions and for a mole of the formula as it's written. A relative one has the largest as 100, and is null where symmetry forbids the line. Brackets give the direction of the field that is absorbed. Only the main shares of the kinetic energy are given. A line with no motion named may still stretch bonds.", "The remaining notes are on the crystal's structure and ground state.", "The gap in r²SCAN is typically 20 to 30% too narrow, by our tests."], "structure": {"cell": {"a": 4.576, "c": 9.133}, "sites": [["Zn", "4a", 0, 0, 0], ["Ti", "4b", 0, 0, 0.5], ["N", "8d", 0.2726, 0.25, 0.125]], "relaxed_in": "r²SCAN", "starting_structure": "a calculated one from the Alexandria database"}, "values": {"infrared_active_lines": 9, "strongest_line_cm-1": 599, "its_intensity_km_per_mol": 3140, "total_intensity_km_per_mol": 5836, "highest_polar_longitudinal_frequency_cm-1": 818, "lines": [{"frequency_cm-1": 158, "symmetry": "E (⊥ c)", "relative_intensity": 0, "raman_active": true, "kinetic_energy": "Zn 90%"}, {"frequency_cm-1": 224, "symmetry": "E (⊥ c)", "relative_intensity": 4, "raman_active": true, "kinetic_energy": "Zn 45%, Ti 42%"}, {"frequency_cm-1": 438, "symmetry": "E (⊥ c)", "relative_intensity": 6, "raman_active": true, "kinetic_energy": "N 92%", "motion": "stretches Zn–N"}, {"frequency_cm-1": 462, "symmetry": "B2 (∥ c)", "relative_intensity": 13, "raman_active": true, "kinetic_energy": "N 89%", "motion": "stretches Zn–N"}, {"frequency_cm-1": 599, "symmetry": "E (⊥ c)", "relative_intensity": 100, "raman_active": true, "kinetic_energy": "N 72%, Ti 28%", "motion": "stretches Ti–N"}, {"frequency_cm-1": 609, "symmetry": "B2 (∥ c)", "relative_intensity": 61, "raman_active": true, "kinetic_energy": "N 81%, Ti 19%", "motion": "stretches Ti–N"}, {"frequency_cm-1": 771, "symmetry": "A2", "relative_intensity": null, "raman_active": false, "kinetic_energy": "N 100%", "motion": "stretches Ti–N"}], "all_absorbing_lines_cm-1": [158, 191, 224, 309, 438, 462, 562, 599, 609], "their_relative_intensities": [0, 1, 4, 2, 6, 13, 0, 100, 61]}, "ground_state": {"method": "r²SCAN", "program": "dft", "energy_above_hull_meV_per_atom": 11, "magnetic_order": "none"}, "notes_on_the_results": {"notes": ["The Born charges, as means over directions and each element's atoms, are 2.05 for Zn, 4.12 for Ti and −3.08 for N.", "The remaining notes are on the crystal's structure and ground state.", "The crystal lies 11 meV per atom above another structure of this formula, one from the Materials Project in space group Pna2_1."]}, "run_times": {"this_property": ["r²SCAN DFPT Γ-point phonons, permittivity and Born charges with their ground state (8 atoms, 147 k-points, 320-point k-mesh for the field's response in a reduced basis): 1.8 min on 16 vCPUs (AMD EPYC)."]}}